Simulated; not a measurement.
{"formula": "Ag4SbTe4", "space_group": "C2/m", "property": "optical response and colour of a metal", "method": {"name": "r²SCAN+rVV10", "program": "dft", "known_error": "In our tests on 21 metals, its reflectance near 633 nm missed the measured one by 4 percentage points in the median, but by 19 to 28 in copper, TiN and AuAl₂, and in an earlier test by 38 in VN."}, "notes": ["The spectrum is that of independent particles, without local fields or spin–orbit coupling. The free electrons' damping isn't calculated, but taken as 0.1 eV. The transitions between bands are smeared by 0.1 eV, and their lifetimes, which would smooth peaks and dips, are left out.", "A reflectance is a flat surface's at normal incidence, and the colour is that of its mirror reflection in daylight. They and ε are means over polarisations. The film is free-standing and has that mean ε, and the sunlight is AM1.5G. The sphere is far smaller than the wavelength, and a value for a range is a mean over photon energy.", "r²SCAN+rVV10 puts the filled d bands of Ag too high, so any transitions from them begin too low, in a true metal by some tenths of an eV.", "The lowest plasmon is taken as the first energy at which ε₁ rises through zero with an ε₂ under 2, or under 5 if that zero is sharp. The strongest peak of energy loss can lie far higher. Over 8 eV ε₁ often grazes zero, so the plasmon can be many eV wide, and another zero could have counted. Its energy hasn't been tested against measurement."], "structure": {"cell": {"a": 13.77, "b": 4.249, "c": 11.224, "beta": 131.72}, "sites": [["Ag", "4i", 0.1566, 0, 0.784], ["Ag", "4i", 0.3202, 0, 0.6069], ["Sb", "2a", 0, 0, 0], ["Te", "4i", 0.2856, 0, 0.3293], ["Te", "4i", 0.4203, 0, 0.1169]], "relaxed_in": "r²SCAN+rVV10", "starting_structure": "a calculated one from the Alexandria database"}, "values": {"unscreened_plasma_energy_of_free_electrons_eV": 2.65, "least_unscreened_plasma_energy_over_polarisations_eV": 1.2, "polarisation_of_plasmon_and_onset": "in the direction in which the crystal conducts best", "lowest_plasmon_eV": 14.25, "interband_onset_eV": null, "reflectance_percent": {"450 nm": 57, "550 nm": 51, "633 nm": 44, "650 nm": 44}, "permittivity_at_633_nm": {"ε1": 13, "ε2": 15}, "interband_ε2": {"0.5 eV": 30, "0.75 eV": 13, "1 eV": 11, "1.25 eV": 13, "1.5 eV": 14, "2 eV": 15, "3 eV": 15, "5 eV": 5.9}, "colour_CIELAB": {"L*": 76, "a*": -3, "b*": -6, "C*": 7}, "sunlight_absorbed_by_an_opaque_piece_percent": 51, "daylight_through_a_10_nm_film_percent": 20, "width_of_hyperbolic_range_eV": 0.37, "absorption_of_a_small_sphere_in_water_um2_per_um3": {"400 to 700 nm": 11, "700 to 1350 nm": 5.1}, "mean_interband_ε2_from_800_to_2500_nm": 14}, "ground_state": {"method": "r²SCAN+rVV10", "program": "dft", "energy_above_hull_meV_per_atom": 79, "magnetic_order": "none"}, "notes_on_the_results": {"notes": ["The free electrons' plasma energy is 2.65 eV (3.4 along b, 2.8 at 18° from a and 1.2 at 59° from c). The plasmon is given for light polarised in the direction in which the crystal conducts best. That polarisation's ε₁ first rises through zero at 1.10 eV, but with an ε₂ of 13 that is too damped to count as a plasmon. The lowest zero that is sharp, or has little loss, is the plasmon at 14.25 eV.", "Up to 8 eV, the mean ε₂ of the transitions between bands has a local peak of 25 at 2.4 eV. For light polarised in the direction in which the crystal conducts best, the ε₂ of the transitions between bands is already over 1 at 0.3 eV, the lowest energy that is looked at, so no onset is given. A clear window, in which it stays under 1 just above the plasmon, is looked for only where the plasmon lies under 5 eV.", "At 633 nm, by axis, ε is 4.8 + 9.9i along b, 11 + 22i at 11° from a and 23 + 11i at 53° from c. Depending on the polarisation, the reflectance runs from 36 to 51%, a contrast of 15 points.", "The absorption of a small sphere of it in water has no strong, clear peak between 0.5 and 5 eV, but rises to 82 μm² per μm³ by 5 eV. The sphere's plasmon needs ε₁ near −3.5 and a small ε₂.", "From 0.46 eV to 0.83 eV the crystal is hyperbolic: ε₁ is negative for one polarisation and positive for another, and in both larger in size than ε₂. The loss matters least at 0.74 eV, where ε is −25 + 18i along b and 12 + 8.7i at 56° from c. Its lower end is set by the positive ε₁, and just beyond it ε is 9.8 + 9.9i at 60° from c. Its upper end is set by the negative ε₁, and just beyond it ε is −16 + 16i along b."]}, "run_times": {"this_property": ["r²SCAN+rVV10 single point with independent-particle optics (9 atoms, 240 k-points, 146 bands, k·p interpolation between the k-points): 85 s on 16 vCPUs (Intel Xeon)."]}}